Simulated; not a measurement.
{"formula": "LaTiIr2Zn", "space_group": "I-4m2", "property": "orbital make-up of the electronic states", "method": {"name": "r²SCAN, with Löwdin's projections of the states", "program": "our DFT code", "known_error": "In our tests on 61 crystals, our DFT code and VASP agreed within 0.05 eV on a centre and 1 point on a share nine times in ten, but another choice of orbitals often changes a share by 10 to 60% of itself, and typically moves a centre by 0.1 eV, or by 0.3 for an early metal's d and 0.7 for a metal's p."}, "notes": ["Our DFT code projects the states on free atoms' orbitals, made orthogonal by Löwdin's method, and our own script averages over energy, so counts and shares are approximate.", "A shell's centre is the mean energy of the middle 80% of its filled states, over all its element's atoms, and its marks are the means around their 10% and 90% points. Its count includes its share of the bonds, so a formally empty shell has one too.", "In our tests against measurement (in arXiv:1505.05245 and arXiv:2007.11150), r²SCAN put the d states of Zn and Cd 1.6 to 3.2 eV too high.", "Energies are from the Fermi level, and states are counted down to −12 eV, or −17 for La 5d, Ti 3d and Zn 3d. A shell may have gaps between its marks, so its centre is a mean and needn't be a level. Weight in a distant band can pull a mark far out, and the centre too.", "Densities of states are of both spins, and are converged to about 5%, except beside narrow peaks and in dips. Those at the Fermi level are averaged over about 0.1 eV, so beside a steep edge they take in its tail.", "The rest of the states lies in shells that aren't named, such as most elements' outer s, or in no orbital, as between the atoms. Most metals' empty p shells aren't projected on, so their neighbours' counts and shares take in part of that weight.", "The d shell of La is wide enough to take in part of the neighbours' states, so its weight in the filled states and at the Fermi level can be too high.", "The f shell of La is empty in the free atom, so its count is mixed in from other states, and its weight in the filled states and at the Fermi level depends much on the projection.", "These states are calculated without spin–orbit coupling, which would split Ir 5d."], "structure": {"cell": {"a": 4.093, "c": 11.46}, "sites": [["La", "2a", 0, 0, 0], ["Ti", "2c", 0, 0.5, 0.25], ["Ir", "4e", 0, 0, 0.3856], ["Zn", "2d", 0, 0.5, 0.75]], "relaxed_in": "r²SCAN", "starting_structure": "a calculated one from the Alexandria database"}, "values": {"filled_shells": {"La 5d": {"electrons_per_atom": 2.2, "centre_eV": -2.96, "lower_mark_eV": -5.4, "upper_mark_eV": -0.5}, "La 4f": {"electrons_per_atom": 0.2, "centre_eV": -2.24, "lower_mark_eV": -4.0, "upper_mark_eV": -0.3}, "Ti 3d": {"electrons_per_atom": 2.8, "centre_eV": -2.21, "lower_mark_eV": -4.4, "upper_mark_eV": -0.3}, "Ir 5d": {"electrons_per_atom": 8.2, "centre_eV": -2.87, "lower_mark_eV": -4.4, "upper_mark_eV": -1.5}, "Zn 3d": {"electrons_per_atom": 9.9, "centre_eV": -7.16, "lower_mark_eV": -7.3, "upper_mark_eV": -6.7}}, "states_at_the_fermi_level_per_eV_per_atom": 0.48, "mean_states_per_eV_per_atom_in_ranges_from_the_fermi_level": {"−1.5 to 0 eV": 0.44, "−0.3 to 0 eV": 0.59, "0 to 0.3 eV": 0.58, "0 to 1.5 eV": 0.79}, "shares_at_the_fermi_level_percent": {"Ti 3d": 36, "La 5d": 22, "Ir 5d": 17, "La 4f": 3, "the rest": 21}, "states_at_the_fermi_level_per_eV_per_atom_of_its_element": {"La 5d": 0.53, "La 4f": 0.07, "Ti 3d": 0.87, "Ir 5d": 0.21, "Zn 3d": 0.012}}, "ground_state": {"method": "r²SCAN", "program": "our DFT code", "energy_above_hull_meV_per_atom": 60, "magnetic_order": "none"}, "notes_on_the_results": {"notes": ["Within 1.5 eV of the Fermi level the density of states, per eV and atom and averaged over about 0.1 eV, is highest (1.23) at +0.50 eV. It stays above half of that from +0.18 to +1.13 eV. Within 1.5 eV of the Fermi level it is lowest (0.27) at −1.30 eV."]}, "run_times": {"this_property": ["Our DFT code, r²SCAN single point with density of states (5 atoms, 9×9×9 k-mesh, 17×17×17 k-mesh for the density of states): 81 s on 4 vCPUs (AMD EPYC)."]}}